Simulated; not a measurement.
{"series": "Tl on Si in 4H-SiC", "what_changes": "the dopant's concentration, and with it the shape of its ordered array", "about": "These values are gathered from the members' own records, and the series may have further members that aren't given here. A pair of members is compared in the methods that have both. The methods disagree on it if two put it in opposite orders, each by more than any stated margin, and it's otherwise too close to tell if one is within that margin. Signs are counted likewise. A percentage is null where the mean size is within the margin. Agreement between methods doesn't show that they're right.", "quantities": [{"quantity": "free electrons for each dopant, with holes negative", "methods_and_checks": ["Plane-wave PAW calculations in VASP 6.6.1 (our patched build) of ordered supercells with the undoped lattice, on r²SCAN's structures (with rVV10 in a layered host), with no spin–orbit coupling. Our own script unfolds their bands onto the host's."], "members": [{"member": "1.56% of the Si sites (7.6×10²⁰ cm⁻³)", "note": "It takes the site Si 2b, beside 4 C (hexagonal). Another site or form lies close, and the other methods might prefer it. In HSE06, r²SCAN, TASK and LAK it has a moment. In r²SCAN and TASK its carriers are neither clearly free nor clearly bound. In HSE06, r²SCAN, TASK and LAK a band edge isn't well defined.", "HSE06": 0.0, "LAK": 0.0}, {"member": "2.78% of the Si sites (1.3×10²¹ cm⁻³)", "note": "It takes the site Si 2b, beside 4 C (hexagonal). Another site or form lies close, and the other methods might prefer it. In HSE06, r²SCAN, TASK and LAK it has a moment. In TASK its carriers are neither clearly free nor clearly bound. In HSE06, r²SCAN, TASK and LAK a band edge isn't well defined.", "HSE06": 0.0, "r²SCAN": 0.0, "LAK": 0.0}, {"member": "6.25% of the Si sites (3.0×10²¹ cm⁻³)", "note": "It takes the site Si 2b, beside 4 C (hexagonal). Another site or form lies close, and the other methods might prefer it. In HSE06 it has a moment. In r²SCAN, TASK and LAK its carriers are neither clearly free nor clearly bound. In HSE06, r²SCAN, TASK and LAK a band edge isn't well defined.", "HSE06": 0.0}], "agreement": {"margin": 0.15, "all methods": {"on_each_member's_sign": {"agree": 0, "disagree": 0, "too_close_to_tell": 2}, "on_each_pair's_order": {"agree": 0, "disagree": 0, "too_close_to_tell": 1}}, "LAK against HSE06": {"on_each_member's_sign": {"agree": 0, "disagree": 0, "too_close_to_tell": 2}, "on_each_pair's_order": {"agree": 0, "disagree": 0, "too_close_to_tell": 1}, "mean_difference": 0.0, "mean_absolute_difference_as_percent_of_the_mean_size": null, "mean_absolute_difference_in_changes_between_members_as_percent_of_their_mean_size": null}}}, {"quantity": "the lattice's mean linear strain over the dopants' density, in Å³", "methods_and_checks": ["r²SCAN in VASP 6.6.1 (our patched build): the stress of an ordered supercell, relaxed at the undoped lattice, over the host's stiffness. Against measured lattices, for 17 dopants in Si, Ge, diamond, GaAs, GaSb and two oxides, the median error in the strain over the dopants' density was 0.25 Å³, or 9%, with every sign right, which passed our check. In those oxides, Nb's in SrTiO₃ was 1% too large, and Sn's in In₂O₃ 37% too small. It has no layered host."], "members": [{"member": "1.56% of the Si sites (7.6×10²⁰ cm⁻³)", "note": "It takes the site Si 2b, beside 4 C (hexagonal). Another site or form lies close, and the other methods might prefer it. In HSE06, r²SCAN, TASK and LAK it has a moment. In r²SCAN and TASK its carriers are neither clearly free nor clearly bound. In HSE06, r²SCAN, TASK and LAK a band edge isn't well defined.", "r²SCAN": 4.08}, {"member": "2.78% of the Si sites (1.3×10²¹ cm⁻³)", "note": "It takes the site Si 2b, beside 4 C (hexagonal). Another site or form lies close, and the other methods might prefer it. In HSE06, r²SCAN, TASK and LAK it has a moment. In TASK its carriers are neither clearly free nor clearly bound. In HSE06, r²SCAN, TASK and LAK a band edge isn't well defined.", "r²SCAN": 4.1}, {"member": "6.25% of the Si sites (3.0×10²¹ cm⁻³)", "note": "It takes the site Si 2b, beside 4 C (hexagonal). Another site or form lies close, and the other methods might prefer it. In HSE06 it has a moment. In r²SCAN, TASK and LAK its carriers are neither clearly free nor clearly bound. In HSE06, r²SCAN, TASK and LAK a band edge isn't well defined.", "r²SCAN": 4.16}]}]}